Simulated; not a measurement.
{"formula": "Zr2WNi", "space_group": "P4/mmm", "property": "orbital make-up of the electronic states", "method": {"name": "r²SCAN, with Löwdin's projections of the states", "program": "our DFT code", "known_error": "In our tests on 61 crystals, our DFT code and VASP agreed within 0.05 eV on a centre and 1 point on a share nine times in ten, but another choice of orbitals often changes a share by 10 to 60% of itself, and typically moves a centre by 0.1 eV, or by 0.3 for an early metal's d and 0.7 for a metal's p."}, "notes": ["Our DFT code projects the states on free atoms' orbitals, made orthogonal by Löwdin's method, and our own script averages over energy, so counts and shares are approximate.", "A shell's centre is the mean energy of the middle 80% of its filled states, over all its element's atoms, and its marks are the means around their 10% and 90% points. Its count includes its share of the bonds, so a formally empty shell has one too.", "Energies are from the Fermi level, and states are counted down to −12 eV, or −17 for Zr 4d and W 5d. A shell may have gaps between its marks, so its centre is a mean and needn't be a level. Weight in a distant band can pull a mark far out, and the centre too.", "Densities of states are of both spins, and are converged to about 5%, except beside narrow peaks and in dips. Those at the Fermi level are averaged over about 0.1 eV, so beside a steep edge they take in its tail.", "The rest of the states lies in shells that aren't named, such as most elements' outer s, or in no orbital, as between the atoms. Most metals' empty p shells aren't projected on, so their neighbours' counts and shares take in part of that weight.", "These states are calculated without spin–orbit coupling, which would split W 5d."], "structure": {"cell": {"a": 3.301, "c": 6.459}, "sites": [["Zr", "2g", 0, 0, 0.2534], ["W", "1c", 0.5, 0.5, 0], ["Ni", "1d", 0.5, 0.5, 0.5]], "relaxed_in": "r²SCAN", "starting_structure": "a calculated one from the Alexandria database"}, "values": {"filled_shells": {"Zr 4d": {"electrons_per_atom": 3.1, "centre_eV": -2.13, "lower_mark_eV": -3.9, "upper_mark_eV": -0.5}, "W 5d": {"electrons_per_atom": 5.1, "centre_eV": -1.69, "lower_mark_eV": -3.5, "upper_mark_eV": -0.4}, "Ni 3d": {"electrons_per_atom": 8.8, "centre_eV": -2.12, "lower_mark_eV": -3.0, "upper_mark_eV": -1.1}}, "states_at_the_fermi_level_per_eV_per_atom": 0.8, "mean_states_per_eV_per_atom_in_ranges_from_the_fermi_level": {"−1.5 to 0 eV": 1.19, "−0.3 to 0 eV": 0.78, "0 to 0.3 eV": 0.86, "0 to 1.5 eV": 0.73}, "shares_at_the_fermi_level_percent": {"Zr 4d": 39, "W 5d": 30, "Ni 3d": 15, "the rest": 15}, "states_at_the_fermi_level_per_eV_per_atom_of_its_element": {"Zr 4d": 0.62, "W 5d": 0.95, "Ni 3d": 0.49}}, "ground_state": {"method": "r²SCAN", "program": "our DFT code", "energy_above_hull_meV_per_atom": 199, "magnetic_order": "none"}, "notes_on_the_results": {"notes": ["Within 1.5 eV of the Fermi level the density of states, per eV and atom and averaged over about 0.1 eV, is highest (1.64) at −1.45 eV. Within 1.5 eV of the Fermi level it is lowest (0.27) at +1.30 eV."]}, "run_times": {"this_property": ["Our DFT code, r²SCAN single point with density of states (4 atoms, 726 k-points, 4,000-point k-mesh for the density of states): 35 s on 4 vCPUs (Intel Xeon)."]}}